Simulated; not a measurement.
{"formula": "Cr3C", "space_group": "Cmcm", "property": "Bader charges", "method": {"name": "r²SCAN, with Bader's analysis of the density", "program": "our DFT code", "known_error": "In our tests on over 100 crystals, our DFT code's and VASP's mean charges of an element differed by 0.01 e in the median, and by about 0.3 e at most, in perchlorates, where our DFT code's match a calculation with all the electrons."}, "notes": ["Sites are numbered by element in the order of the structure's list, and are given only where an element's atoms differ by 0.05 e or more.", "A Bader charge is not an oxidation state: in a salt it's usually smaller, and in an alloy it also counts how the atoms share the space.", "Our own script averages the atoms' charges, and gives any maximum of the density on a bond between two like atoms of a non-metal or metalloid to those atoms.", "Electrons between the atoms, as in an electride, count as an atom's unless the density has a maximum there.", "The remaining notes are on the crystal's structure and ground state.", "r²SCAN puts the magnetic metals Cr, Fe and Co too low in energy beside many of their compounds, so one that has been made can seem unstable, most of all where that element is among its competing phases.", "r²SCAN can give a metal moments that are too large, or that the real one lacks, and can choose the wrong order."], "values": {"mean_charges_e": {"Cr": 0.53, "C": -1.59}, "charges_of_unlike_sites_e": {"Cr1": 0.6, "Cr2": 0.5}, "mean_basin_volumes_Å3": {"Cr": 10.4, "C": 9.4}}, "structure": {"cell": {"a": 2.826, "b": 8.743, "c": 6.569}, "sites": [["Cr", "4c", 0, 0.0708, 0.25], ["Cr", "8f", 0, 0.3514, 0.0627], ["C", "4c", 0, 0.7472, 0.25]], "relaxed_in": "r²SCAN", "starting_structure": "a calculated one from the Alexandria database"}, "ground_state": {"method": "r²SCAN", "program": "our DFT code", "energy_above_hull_meV_per_atom": 116, "magnetic_order": "antiferromagnetic"}, "run_times": {"this_property": ["Our DFT code, r²SCAN single point with Bader charges (16 atoms, 600 k-points, spin-polarised): 45 s on 16 vCPUs (AMD EPYC)."]}}